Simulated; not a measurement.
{"formula": "Cs6MoP4", "space_group": "P6_3mc", "property": "relaxed structure and formation energy", "method": {"name": "r²SCAN+rVV10", "program": "dft"}, "notes": ["A learned potential took the relaxation's first steps, and DFT finished it. No distortion of lower symmetry was looked for, except any that an order of spins or orbitals brings, so the crystal may be unstable against one.", "The hull is built from a list of measured and predicted phases of these elements, in the same method. Most of those were relaxed by a learned potential and then loosely by DFT, which in a few left the potential's cell as it was.", "In our tests the cohesive energies of 22 transition metals missed by 0.4 eV per atom on average, and a compound carries its elements' errors in proportion.", "A label such as Cs1 counts that element's sites, in the structure's order.", "The formation energy is relative to bcc Cs, bcc Mo and black P (measured enthalpies usually start from red P or else from white P, which lies higher).", "Our list of phases has no other structure of this formula, so none was compared."], "caution": "Some of these results are doubtful; see the notes after them.", "values": {"formation_energy_eV_per_atom": -0.566, "energy_above_hull_meV_per_atom": 0, "cohesive_energy_eV_per_atom": 2.83, "band_gap_eV": 0.55, "gap_is_direct": false, "least_direct_gap_eV": 0.73, "density_g_per_cm3": 3.97, "volume_Å3_per_atom": 38.69, "magnetic_order": "none", "dimensions_of_bonding": 3, "is_polar": true, "nearest_neighbours_Å": {"Mo–P": 2.3, "Cs–P": 3.47}, "neighbours": {"Cs1": "4 P (1 at 3.47, 1 at 3.48 and 2 at 3.66 Å) [CsP₄, with angles of 65, 102, 110 and 138°]", "Cs2": "6 P at 3.58 to 4.03 Å, 1 Mo at 3.86 Å and 6 Cs (2 at 3.98, 2 at 4.08 and 2 at 4.13 Å)", "Mo": "4 P (1 at 2.30 and 3 at 2.32 Å) [MoP₄ tetrahedron]", "P1": "1 Mo at 2.30 Å and 9 Cs (3 at 3.47, 3 at 3.75 and 3 at 4.03 Å)", "P2": "1 Mo at 2.32 Å and 7 Cs at 3.48 to 3.66 Å"}, "lowest_mixture_of_other_formulas": [{"formula": "Cs3P2", "space_group": "C2/c", "share_of_atoms": 0.455, "formation_energy_eV_per_atom": -0.523, "structure_is_by_analogy": true}, {"formula": "Cs3P", "space_group": "P6_3cm", "share_of_atoms": 0.364, "formation_energy_eV_per_atom": -0.35, "structure_is_by_analogy": true}, {"formula": "MoP", "space_group": "P-6m2", "share_of_atoms": 0.182, "formation_energy_eV_per_atom": -0.726, "structure_is_from": "the Materials Project"}], "energy_above_that_mixture_meV_per_atom": -69}, "structure": {"cell": {"a": 10.652, "c": 8.662}, "sites": [["Cs", "6c", 0.1455, 0.8545, 0], ["Cs", "6c", 0.4626, 0.5374, 0.3096], ["Mo", "2b", "1/3", "2/3", 0.7095], ["P", "2b", "1/3", "2/3", 0.9752], ["P", "6c", 0.214, 0.786, 0.6258]], "relaxed_in": "r²SCAN+rVV10", "before_relaxation": {"source": "a calculated one from the Alexandria database", "space_group": "P6_3mc", "cell": {"a": 10.857, "c": 8.783}, "sites": [["Cs", "6c", 0.1473, 0.8527, 0], ["Cs", "6c", 0.4639, 0.5361, 0.3181], ["Mo", "2b", "1/3", "2/3", 0.7149], ["P", "2b", "1/3", "2/3", 0.98], ["P", "6c", 0.2153, 0.7847, 0.6314]]}}, "notes_on_the_results": {"notes": ["With a gap as narrow as this crystal's, r²SCAN+rVV10 can put the wrong valley lowest, as it does in Ge.", "The relaxed crystal is itself among the listed phases, one from Alexandria.", "No moments survive from a start with parallel spins.", "The band gap is indirect, from Γ to K. The least direct gap lies at a point near k = (0.19, 0.19, 0). Here k is in the reciprocal axes of the conventional cell.", "At its size, the gap in r²SCAN+rVV10 is typically 20 to 40% too narrow, by our tests, and can be under half the real one."], "on_the_method": {"known_error": "On compounds with a large volume per atom in our tests, it missed measured formation enthalpies by 0.06 eV per atom and volumes by 1.7% on average. Its competing phases and elements may have used any of our builds. Put on one zero, their energies agreed within 0.13 meV per atom in nine of ten, but about one magnetic run in fifty ended in another state."}}, "run_times": {"relaxation_and_ground_state": ["The learned potential PET-MAD, first guess at the structure, which DFT may not use (22 atoms): 10 s on 4 vCPUs (AMD EPYC).", "r²SCAN+rVV10 single point, 2 runs (22 atoms): 12 s (96 k-points) and 17 s (3×3×3 k-mesh, spin-polarised) on 16 vCPUs.", "r²SCAN+rVV10 relaxation, 2 runs (22 atoms): 20 s (80 k-points, 2 steps) and 35 s (36 k-points, 6 steps) on 16 vCPUs (Intel Xeon).", "r²SCAN+rVV10 single point with band energies, 2 runs (22 atoms, 36 k-points): 16 s (bands at 44 k-points) and 35 s (bands at 26 k-points) on 16 vCPUs.", "Together these used 37 vCPU-minutes."]}}